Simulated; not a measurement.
{"formula": "In2O3", "space_group": "Pbcn", "property": "point defect", "of": {"defect": "Mg on In's site"}, "method": {"name": "DD-RSH-CAM supercell at one k-point, with the atoms held where r²SCAN left them after a search in PBEsol, and corrected for its size", "program": "VASP 6.6.1, with our DFT code for the band gap and the permittivities, and pydefect 0.10.1 for the correction", "known_error": "Four deep acceptors' levels were 0.4 to 1.2 eV deeper than measured."}, "notes": ["Charges from +3 to −1 were calculated, in a supercell of 80 atoms whose images lie 11.0 Å apart. There, at one mean-value k-point, away from Γ, VASP relaxed 16 defect structures with PBEsol, and then, with r²SCAN, the best at each charge that the defect held. A relaxation stops, often at its first step in the second functional, once it is predicted to gain under 4 meV more in the first or 8 meV in the second, and that gain is counted. One that runs out of steps may have up to 50 meV left. The size correction (after Kumagai and Oba) uses a static permittivity of 12.1 to 15.0 by axis.", "This Mg has no valence electron left to give once the defect's charge is −1, so at +1 the further holes are on the host's atoms. Only the nearest neighbours are listed, so longer bonds may be left out.", "The remaining notes are on the crystal's structure and ground state.", "The gap of an oxide of Zn, Cd, In or tetravalent Sn in r²SCAN is often half the real one."], "caution": "Some of these results are doubtful; see the notes after them.", "values": {"host_band_gap_eV": 3.36, "stable_charges": [2, 1, -1], "transition_levels": [{"charges": "+2/+1", "above_valence_band_eV": 0.37, "below_conduction_band_eV": 2.99}, {"charges": "+1/-1", "above_valence_band_eV": 1.94, "below_conduction_band_eV": 1.42}]}, "structure": {"cell": {"a": 7.974, "b": 5.516, "c": 5.611}, "sites": [["In", "8d", 0.1146, 0.2475, 0.0288], ["O", "4c", 0, 0.9573, 0.25], ["O", "8d", 0.1508, 0.3903, 0.3955]], "relaxed_in": "r²SCAN", "starting_structure": "a calculated one from the Materials Project"}, "ground_state": {"method": "r²SCAN", "program": "our DFT code", "energy_above_hull_meV_per_atom": 39, "magnetic_order": "none"}, "notes_on_the_results": {"notes": ["VASP then ran DD-RSH-CAM on six of the defect's structures and on the perfect cell, with the atoms held. Those are the states that were stable in r²SCAN or might become so, and the hybrid hasn't tested any other charge. The valence-band top is the perfect cell's highest level, moved by r²SCAN's step from its k-point to the true top, and the gap of 3.4 eV is DD-RSH-CAM's by our DFT code. DD-RSH-CAM's share of exact exchange falls from 100% at short range to 21% at long range, which is the inverse of the crystal's electronic permittivity, and is half way between at 0.3 Å.", "As the Fermi level rises through the gap, the defect's charge goes from +2 to +1, then −1. (+2/+1) lies 0.37 eV above the valence-band top and 2.99 eV below the conduction-band bottom. (+1/−1) lies 1.94 eV above the valence-band top and 1.42 eV below the conduction-band bottom. It takes more than one electron at once (negative U), and there the charge 0 lies 0.28 eV higher.", "Counting from the valence-band top, the study from r²SCAN's energies, in HSE06's gap of 2.5 eV, has (+1/−1) at 1.10 eV. That puts (+1/−1) 1.38 eV below HSE06's conduction-band bottom.", "At a charge of −1, it has 6 O at 2.06 to 2.26 Å, where In had 6 O at 2.14 to 2.30 Å. At a charge of +1, it has 6 O at 2.03 to 2.16 Å, where In had 6 O at 2.14 to 2.30 Å, and lies 0.3 Å off the site, and one O atom has moved 0.8 Å off its site, and two O have formed a bond of 1.53 Å. At a charge of +2, with one unpaired electron and 63% of the atoms' spin on one O, it has 6 O at 2.03 to 2.15 Å, where In had 6 O at 2.14 to 2.30 Å, and lies 0.3 Å off the site, and one O atom has moved 0.8 Å off its site, and two O have formed a bond of 1.52 Å.", "At a charge of +2, DD-RSH-CAM leaves a force of 2.2 eV/Å, net of any in the perfect cell, on an atom, so that state might gain up to some tenths of an eV by relaxing.", "In the study in r²SCAN, the last hole at a charge of +2 is bound hardly more deeply, if at all, than one that traps itself in the perfect crystal, which gains 0.41 eV with its self-interaction avoided. So it may belong or pass to the host, and that charge may not be stable. In our tests on nine oxides of Zn, Cd or main-group metals, DD-RSH-CAM's gap was always wider than the measured one, by 0.7 eV on average. So this gap may be too wide, and levels may lie nearer one edge or both than is given.", "The remaining notes are on the crystal's structure and ground state.", "The crystal lies 39 meV per atom above another structure of this formula, a measured one (COD 2310009) in space group Ia-3."]}, "run_times": {"this_property": ["Our DFT code, r²SCAN DFPT permittivity and Born charges with their ground state (20 atoms, 72 k-points, further k-points of its own for the field's response): 38 s on 16 vCPUs (AMD EPYC).", "Our DFT code, RPA@r²SCAN dielectric matrix at one q-point with its ground state (20 atoms, 2 k-points, 1,030 empty bands, 150 eV screening cutoff): 21 s on 16 vCPUs (AMD EPYC).", "Our DFT code, DD-RSH-CAM single point (20 atoms, 32 k-points): 57 s on 16 vCPUs (AMD EPYC).", "Our DFT code, DD-RSH-CAM's screened stand-in single point with band energies (20 atoms, 32 k-points, bands at 2 k-points): 89 s on 16 vCPUs (AMD EPYC).", "Our DFT code, r²SCAN single point (20 atoms, 36 k-points): 10 s on 4 vCPUs (AMD EPYC).", "Our DFT code, HSE06 single point with band energies (20 atoms, 32 k-points, bands at 2 k-points): 2.6 min on 16 vCPUs (Intel Xeon).", "Our DFT code, r²SCAN single point with band energies (20 atoms, 90 k-points, bands at 4 k-points): 10 s on 4 vCPUs (AMD EPYC).", "Our DFT code, r²SCAN DFPT Γ-point phonons, permittivity and Born charges with their ground state (20 atoms, 72 k-points, further k-points of its own for the field's response): 2.3 min on 16 vCPUs (AMD EPYC).", "pydefect, finite-size charge corrections, 29 runs: 2 to 4 s each on 4 vCPUs, summing to 67 s.", "Its runs, timed or not, include those on the perfect crystal, and the semilocal search for the defect's structures."]}}